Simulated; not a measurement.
{"formula": "SrZr(PO4)2", "space_group": "P-1", "property": "point defect", "of": {"defect": "interstitial H"}, "method": {"name": "DD-RSH-CAM supercell at one k-point, with the atoms held where r²SCAN left them after a search in PBEsol, and corrected for its size", "program": "VASP 6.6.1, with our DFT code for the band gap and the permittivities, and pydefect 0.10.1 for the correction", "known_error": "Hydrogen's levels were 0.13 eV from measured ones on average in eight semiconductors, though in wide gaps it came out deep where a shallow state is also seen."}, "notes": ["Charges from +1 to −1 were calculated, in a supercell of 96 atoms whose images lie 10.8 Å apart. There, at one mean-value k-point, away from Γ, VASP relaxed eleven defect structures with PBEsol, and then, with r²SCAN, the best at each charge that the defect held. A relaxation stops, often at its first step in the second functional, once it is predicted to gain under 4 meV more in the first or 8 meV in the second, and that gain is counted. One that runs out of steps may have up to 50 meV left. The size correction (after Kumagai and Oba) uses a static permittivity of 8.6 to 11.8 by axis.", "VASP then ran DD-RSH-CAM on four of the defect's structures and on the perfect cell, with the atoms held. Those are the states that were stable in r²SCAN or might become so, and the hybrid hasn't tested any other charge. The valence-band top is the perfect cell's highest level, moved by r²SCAN's step from its k-point to the true top, and the gap of 8.4 eV is DD-RSH-CAM's by our DFT code. DD-RSH-CAM's share of exact exchange falls from 100% at short range to 33% at long range, which is the inverse of the crystal's electronic permittivity, and is half way between at 0.3 Å. Where a band edge is made of d levels whose shell isn't full, DD-RSH-CAM's gap can be far too wide: by 1 to 3 eV in the monoxides from MnO to NiO (Liu et al., 2020, J. Phys.: Condens. Matter 32, 015502). In our tests it is 0.7 eV too wide in TiO₂, whose shell is empty, and in LiCoO₂, whose cobalt has no moment, it is 6.5 eV where HSE06 gives 4.2.", "Only its likeliest places were calculated, so a lower one may have been missed. Only the nearest neighbours are listed, so longer bonds may be left out.", "The remaining notes are on the crystal's structure and ground state.", "The gap in r²SCAN is typically 20 to 30% too narrow, by our tests."], "structure": {"cell": {"a": 5.143, "b": 7.753, "c": 7.911, "alpha": 92.6, "beta": 95.97, "gamma": 90.35}, "sites": [["Sr", "2i", 0.1988, 0.0241, 0.2705], ["Zr", "2i", 0.1614, 0.5268, 0.2224], ["P", "2i", 0.2847, 0.2492, 0.872], ["P", "2i", 0.2995, 0.7098, 0.6251], ["O", "2i", 0.0617, 0.6858, 0.7281], ["O", "2i", 0.0878, 0.2574, 0.7091], ["O", "2i", 0.192, 0.4175, 0.9663], ["O", "2i", 0.2387, 0.0872, 0.961], ["O", "2i", 0.2697, 0.5803, 0.4732], ["O", "2i", 0.3105, 0.8971, 0.5778], ["O", "2i", 0.4301, 0.7266, 0.1679], ["O", "2i", 0.4518, 0.3335, 0.2594]], "relaxed_in": "r²SCAN", "starting_structure": "a calculated one from the Materials Project"}, "values": {"host_band_gap_eV": 8.42, "stable_charges": [1, -1], "transition_levels": [{"charges": "+1/-1", "above_valence_band_eV": 5.96, "below_conduction_band_eV": 2.46}]}, "ground_state": {"method": "r²SCAN", "program": "our DFT code", "energy_above_hull_meV_per_atom": 5, "magnetic_order": "none"}, "notes_on_the_results": {"notes": ["As the Fermi level rises through the gap, the defect's charge goes from +1 to −1. (+1/−1) lies 5.96 eV above the valence-band top and 2.46 eV below the conduction-band bottom. It takes more than one electron at once (negative U), and there the charge 0 lies 0.76 eV higher.", "Counting from the valence-band top, the study from r²SCAN's energies, in HSE06's gap of 6.1 eV, has (+1/−1) at 4.35 eV. That puts (+1/−1) 1.75 eV below HSE06's conduction-band bottom.", "At a charge of +1, it has 1 O at 1.00 Å. At a charge of −1, it has 1 Zr at 1.87 Å and 1 O at 2.21 Å."]}, "run_times": {"this_property": ["Our DFT code, r²SCAN DFPT permittivity and Born charges with their ground state (24 atoms, 36 k-points, further k-points of its own for the field's response): 16 s on 16 vCPUs (AMD EPYC).", "Our DFT code, RPA@r²SCAN dielectric matrix at one q-point with its ground state (24 atoms, 2 k-points, 1,307 empty bands, 150 eV screening cutoff): 33 s on 16 vCPUs (AMD EPYC).", "Our DFT code, DD-RSH-CAM single point (24 atoms, 16 k-points): 62 s on 16 vCPUs (AMD EPYC).", "Our DFT code, DD-RSH-CAM's screened stand-in single point with band energies (24 atoms, 16 k-points, bands at 2 k-points): 82 s on 16 vCPUs (AMD EPYC).", "Our DFT code, r²SCAN single point (24 atoms, 36 k-points): 18 s on 4 vCPUs (Intel Xeon).", "Our DFT code, HSE06 single point with band energies (24 atoms, 16 k-points, bands at 2 k-points): 95 s on 16 vCPUs (AMD EPYC).", "Our DFT code, r²SCAN single point with band energies (24 atoms, 64 k-points, bands at 4 k-points): 11 s on 16 vCPUs (AMD EPYC).", "Our DFT code, r²SCAN DFPT Γ-point phonons, permittivity and Born charges with their ground state (24 atoms, 36 k-points, further k-points of its own for the field's response): 63 s on 16 vCPUs (AMD EPYC).", "pydefect, finite-size charge corrections, 19 runs: 2 to 4 s each on 4 vCPUs (AMD EPYC), summing to 50 s.", "Its runs, timed or not, include those on the perfect crystal, and the semilocal search for the defect's structures."]}}